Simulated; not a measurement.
{"formula": "Ti7Br16", "space_group": "P2_1/c", "property": "a calculation that gave no result", "of": {"calculation": "magnetocrystalline anisotropy", "settings": {"functional": "r2SCAN", "self-consistent": false}}, "method": {"name": "magnetocrystalline anisotropy, for the crystal as relaxed in r²SCAN+U+rVV10 (U = 1.4 eV on Ti)", "program": "dft"}, "notes": ["The remaining notes are on the crystal's structure and ground state.", "In our tests on five chlorides and bromides, the gap in r²SCAN with a U was up to 1.5 eV too narrow.", "r²SCAN+U+rVV10 can choose the wrong magnetic order, or give one to a crystal that really has none.", "With a U, an order of the d orbitals can distort a crystal far more than it really does."], "caution": "The crystal's structure or ground state is in some doubt; see the notes after the results.", "structure": {"cell": {"a": 7.655, "b": 10.74, "c": 16.974, "beta": 115.61}, "sites": [["Ti", "2a", 0, 0, 0], ["Ti", "4e", 0.1357, 0.2406, 0.3723], ["Ti", "4e", 0.2498, 0.0083, 0.2596], ["Ti", "4e", 0.3767, 0.7454, 0.1255], ["Br", "4e", 0.0009, 0.2492, 0.4957], ["Br", "4e", 0.1156, 0.0041, 0.8695], ["Br", "4e", 0.121, 0.0015, 0.3749], ["Br", "4e", 0.2386, 0.7444, 0.7506], ["Br", "4e", 0.2493, 0.2486, 0.7462], ["Br", "4e", 0.364, 0.5005, 0.6302], ["Br", "4e", 0.3906, 0.5009, 0.1308], ["Br", "4e", 0.4867, 0.2387, 0.9922]], "relaxed_in": "r²SCAN+U+rVV10 (U = 1.4 eV on Ti)", "starting_structure": "a measured one from the Crystallography Open Database"}, "ground_state": {"method": "r²SCAN+U+rVV10", "program": "dft", "energy_above_hull_meV_per_atom": 13, "magnetic_order": "ferrimagnetic", "kind_of_order_is_decided_in_this_method": false}, "notes_on_the_results": {"notes": ["The anisotropy is not settled, since the spins' response to spin–orbit coupling comes out unstable. An unstable response may be the method's fault, or the calculated collinear order may be no minimum.", "The remaining notes are on the crystal's structure and ground state.", "Its volume ends 7% larger than in the measured structure from which it began, which is beyond the usual error.", "The crystal's relaxation began in space group Pnnm with 46 atoms in the primitive cell, and didn't keep that symmetry.", "The magnetic order is undecided, since the lowest states are too close to rank with confidence.", "The gap depends on the order: in r²SCAN+U+rVV10 and on the same k-points, another state, with opposed spins and no net moment, has a gap that is 0.07 eV wider."]}, "run_times": {"this_calculation": ["r²SCAN single point with force-theorem magnetic anisotropy, stopped by an error, 3 runs (46 atoms, 18 k-points, spin-polarised): 9.3 to 19 min each on 16 vCPUs (AMD EPYC), summing to 39 min."]}}